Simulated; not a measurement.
{"formula": "LiV2F6", "space_group": "P4_2/mnm", "property": "optical response and colour of a metal", "method": {"name": "r²SCAN+U (U = 1 eV on V)", "program": "dft", "known_error": "In our tests on 21 metals, its reflectance near 633 nm missed the measured one by 4 percentage points in the median, but by 19 to 28 in copper, TiN and AuAl₂, and in an earlier test by 38 in VN."}, "notes": ["The spectrum is that of independent particles, without local fields or spin–orbit coupling. The free electrons' damping isn't calculated, but taken as 0.1 eV. The transitions between bands are smeared by 0.1 eV, and their lifetimes, which would smooth peaks and dips, are left out.", "A reflectance is a flat surface's at normal incidence, and the colour is that of its mirror reflection in daylight. They and ε are means over polarisations. The film is free-standing and has that mean ε, and the sunlight is AM1.5G. The sphere is far smaller than the wavelength, and a value for a range is a mean over photon energy.", "These are the figures of the magnetic order that is given, and can change much with that order. The plasma energy and colour can be far off if the moments are false.", "The remaining notes are on the crystal's structure and ground state.", "r²SCAN+U can choose the wrong magnetic order, or give one to a crystal that really has none."], "caution": "Some of these results are doubtful; see the notes after them.", "values": {"unscreened_plasma_energy_of_free_electrons_eV": null, "polarisation_of_plasmon_and_onset": "none, as they are those of the mean ε", "lowest_plasmon_eV": null, "interband_onset_eV": null, "reflectance_percent": {"450 nm": 4, "550 nm": 3, "633 nm": 2, "650 nm": 2}, "permittivity_at_633_nm": {"ε1": 1.9, "ε2": 0.0}, "interband_ε2": {"0.5 eV": 1.3, "0.75 eV": 0.11, "1 eV": 1.8, "1.25 eV": 0.7, "1.5 eV": 0.04, "2 eV": 0.0, "3 eV": 0.0, "5 eV": 0.11}, "colour_CIELAB": {"L*": 20, "a*": -1, "b*": -5, "C*": 5}, "sunlight_absorbed_by_an_opaque_piece_percent": 93, "daylight_through_a_10_nm_film_percent": 100, "width_of_hyperbolic_range_eV": 0.1, "absorption_of_a_small_sphere_in_water_um2_per_um3": {"400 to 700 nm": 0.02, "700 to 1350 nm": 3.3}, "mean_interband_ε2_from_800_to_2500_nm": 0.68}, "structure": {"cell": {"a": 4.669, "c": 9.267}, "sites": [["Li", "2a", 0, 0, 0], ["V", "4e", 0, 0, 0.3327], ["F", "4f", 0.3045, 0.3045, 0], ["F", "8j", 0.3011, 0.3011, 0.3316]], "relaxed_in": "r²SCAN+U (U = 1 eV on V)", "starting_structure": "a calculated one from the Materials Project"}, "ground_state": {"method": "r²SCAN+U", "program": "dft", "energy_above_hull_meV_per_atom": 0, "magnetic_order": "ferromagnetic"}, "notes_on_the_results": {"notes": ["In this method it is a semimetal, whose few free carriers depend on how the Fermi level is smeared. Their plasma energy comes out about 0.4 eV, which is too rough to count as a value, and the plasmon gets none either.", "Up to 8 eV, the mean ε₂ of the transitions between bands has local peaks of 1.9 at 1.1 eV, 0.51 at 4.2 eV and 0.41 at 5.6 eV. It is already over 1 at 0.3 eV, the lowest energy that is looked at, so no onset is given. But it falls under 1 higher up. Counting only energies below 5 eV, it stays there longest from 1.21 eV, and that stretch ends at 8.54 eV.", "Between 0.5 and 5 eV, a small sphere of it in water absorbs with its most prominent peak at 0.60 eV, where its cross-section for each volume is 23 μm² per μm³ and ε is −3.2 + 0.86i for the polarisation that absorbs most. The sphere's plasmon needs ε₁ near −3.5 and a small ε₂.", "From 0.67 eV to 0.77 eV the crystal is hyperbolic: ε₁ is negative for one polarisation and positive for another, and in both larger in size than ε₂. The loss matters least at 0.69 eV, where ε is 0.49 + 0.11i across c and −1.4 + 0.34i along c. Its lower end is set by the positive ε₁, and just beyond it ε is 0.14 + 0.15i across c. Its upper end is set by the negative ε₁, and just beyond it ε is −0.17 + 0.25i along c.", "The remaining notes are on the crystal's structure and ground state.", "The crystal comes out as a metal with its U, which suits insulators: a U favours moments, and an order of charges or orbitals that would open a gap can be missed."]}, "run_times": {"this_property": ["r²SCAN+U single point with independent-particle optics (18 atoms, 512 k-points, 87 empty bands, spin-polarised): 24 min on 16 vCPUs (AMD EPYC)."]}}